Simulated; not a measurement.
{"property": "capture of carriers at a defect's level", "host": "wurtzite AlN", "formula": "AlN", "space_group": "P6_3mc", "defect": "Hf on a site of Al next to Ti on a site of Al", "symbol": "Hf_Al–Ti_Al", "level": "(+2/+1)", "series": ["Capture at the levels of Hf_Al–Ti_Al in wurtzite AlN", "Capture at the (+2/+1) level of Hf_Al in wurtzite AlN, alone and with a neighbouring defect", "Capture at the (+2/+1) level of Ti_Al in wurtzite AlN, alone and with a neighbouring defect"], "method": "Every value is calculated by DFT, and not measured, in our plane-wave PAW DFT code. Each is under its method's name: the screened hybrid HSE06; DD-r²SCAN, which is r²SCAN with a share of 1/ε∞ = 0.236 of unscreened exact exchange; the middle-range hybrid HISS; or plain r²SCAN, whose gap is too narrow. The cell has 160 sites, on r²SCAN's lattice, with one mean-value k-point and smooth cutoffs centred on 480 eV (HSE06 and HISS) and 510 eV (DD-r²SCAN and r²SCAN). Each charge's start came from a search of many sites, shapes and spins in r²SCAN and HSE06, on an earlier build. HSE06 relaxed those starts. To find two states that a downhill path joins, one charge's structure is then given the other charge and relaxed. Each method relaxed both states at those spins, and followed each along the line through the minima, with closed shells kept unpolarised. Lower electronic states were searched for at both minima's structures, and not at the other points. The points take a looser SCF tolerance than the default, which moved a test's energy by under 0.2 meV. Where the carrier leaves its orbital on the defect, the difference of the two curves is extended as a straight line. Levels have Kumagai and Oba's correction (Phys. Rev. B 89, 195205), and count from that method's own band edges. The ions beyond the cell are added, as a second vibration that a point charge displaces, to the relaxation energies, Huang–Rhys factors, light, barriers and cross-sections. Cross-sections follow Alkauskas, Yan and Van de Walle (Phys. Rev. B 90, 075202), on each method's anharmonic curves. All take HSE06's electron–phonon coupling with the bands within 26 meV of the edge, uncorrected for the cell's charge, and a point charge's Sommerfeld factor at HSE06's harmonic mean mass. That analysis is by our own code. There is no spin–orbit coupling, dispersion term, vibrational entropy or narrowing of the gap by vibrations.", "lab_check": {"result": "This kind missed most of the marks that were set before it was compared with measurements. Only its levels passed. The figures are HSE06's, mostly for Si, Ge and GaN, and no gate oxide or silicon nitride was checked.", "levels": "Passed in HSE06 and DD-r²SCAN, and missed in the other two. 55 of 57 were found, and missed by 0.13 eV on average (10% of the gap), and by up to 0.67. DD-r²SCAN's missed by 0.13, HISS's by 0.18 and r²SCAN's by 0.28. Differences within a host missed by 0.14 eV, which is 90% of their mean size, though those over 0.2 eV had the right sign in 93% of pairs. The only three in oxides (Ga₂O₃ and ZnO) were all about 0.4 eV too shallow (34 to 71% of their depth). HSE06's gaps of GaN and AlN are 8% too narrow, and the other hybrids' 5 to 16% too wide. Oxides' gaps may be further off.", "relaxation_energies": "Missed. 20 were too large by 0.17 eV on average (53% of the measured mean), as an offset and not a factor, and the other hybrids' were larger still. In GaN about 0.07 eV of that comes from how the measured ones are defined. Changes within a host were good to 28%, and those over 0.1 eV had the right sign in 96% of pairs. Ten phonon energies were 37% too low, largely as they leave out the ions beyond the cell.", "light": "Missed. All 16 energies were too low, by 0.45 eV on average (17%; DD-r²SCAN's missed by 12% and HISS's by 11%) and by up to 1.3 in ZnO, though changes over 0.2 eV within a host all had the right sign. Ten widths in GaN were within 11% on average, but their order was unreliable.", "cross_sections": "Missed badly. 30 of 44 got a value. The 16 that release under three times their relaxation energy were off by a median factor of 10, and by up to 10⁵. The other 14 were off by a median factor of about 6,000, and by up to 10¹⁰ or more, nearly all too low, as were all 7 at attractive centres.", "barriers": "Missed. The cross-sections' own had a value for only 11, which missed by 0.02 eV on average, or as much as their size. Of the 16 classical barriers on the curves, 8 were under 0.1 eV, and the rest were 0.12 to 2.3 eV. So a high barrier or a small cross-section here doesn't show that the real capture is slow."}, "known_error": "A random sample, of 69 levels of 25 defects, was repeated in HSE06 in a cell about twice as large, at one k-point. In gaps over 2 eV the levels moved by 0.3% of the gap on average, the relaxation energies by 1.5% of their mean and the barriers by 5% of theirs. In narrower gaps those were 1.3%, 7% and 27%, the last mostly in a few cases. Cross-sections typically moved under twofold, but at worst by over 10⁵ (in Ge). By the later, fuller set of those repeats, about one in nine distances between the minima, and one in seven Huang–Rhys factors, moved by 10% or more. Searching 26 crossings in all coordinates changed their barriers by about 20% of their mean, and lowered 5 by over 0.1 eV. In a small cell, VASP's HSE06 repeated 172 sums of the two relaxation energies to 0.3% of their mean in the wider gaps, and to 0.5% in the narrower. In one more it ended in another electronic state, and was 55% higher. A barrier that rests on an extended curve is rough. Searching 61 defects again, with three times the random moves, found a lower state at 7 of their 183 stable charges (4%).", "definitions": "Q is the mass-weighted distance along the straight line from the higher charge's minimum (x = 0) to the lower's (x = 1). A charge's relaxation energy is its energy at the other's structure above its own minimum. Its phonon energy is from the cell's curvature along Q about that minimum, and its Huang–Rhys factor counts the phonons in its relaxation. A barrier on the curves is the least classical energy at which the two states meet, with the carrier at its band's edge. Tunnelling or a crossing off the line can make a real activation energy far lower, and a repulsive centre's field adds to it. Marcus's is (released − λ)²/4λ, for the mean relaxation energy λ, where the two are within twofold. A capture is inverted if it releases more than the final charge's relaxation energy. Light's energies are vertical ones, between the level and that band's edge. They're given where they lie in the gap and both charges keep the carrier on the defect, and don't show that it glows. A width is at half height, for a Gaussian. It takes one vibration along the line for all those in the cell, and so is narrower than they would give wherever soft and stiff ones both take part. A cross-section is for direct capture by many phonons alone, into one final structure, and is the coefficient over √(3kT/m), with the density-of-states mass. It leaves out capture through excited or hydrogen-like states, other vibrations, Auger capture and light, so a real one can be far larger. The carrier is taken to be in its band, though many oxides trap holes by themselves. A host's atom between the sites, with an empty site beside it, has sometimes just swung aside by about 1 Å, with its bonds whole. A small v is a vacancy.", "notes_with_values_in_HSE06_unless_they_name_another_method": ["Some of these results are doubtful; see the notes after them."], "band_gap_eV": {"HSE06": 5.59, "DD-r²SCAN": 6.65, "HISS": 6.62, "r²SCAN": 4.91}, "level_above_valence_band_eV": {"HSE06": 2.84, "DD-r²SCAN": 3.22, "HISS": 2.99, "r²SCAN": 2.48}, "distance_between_the_minima_u½Å": {"HSE06": 1.37, "DD-r²SCAN": 1.35, "HISS": 1.32, "r²SCAN": 1.44}, "longest_move_of_an_atom_Å": {"HSE06": 0.1, "DD-r²SCAN": 0.1, "HISS": 0.1, "r²SCAN": 0.11}, "part_of_each_relaxation_energy_from_ions_beyond_the_cell_eV": 0.2, "states": [{"charge": 2, "net_spin_μB": 0, "structure_in_HSE06": "One Hf lies on a 4-fold site of Al, with 5 N at 2.01 to 2.95 Å. One Ti lies on a 4-fold site of Al, with 4 N at 1.89 to 1.93 Å. Those two atoms are 3.15 Å apart.", "relaxation_energy_eV": {"HSE06": 0.84, "DD-r²SCAN": 0.9, "HISS": 0.95, "r²SCAN": 0.76}, "phonon_energy_meV": {"HSE06": 56, "DD-r²SCAN": 60, "HISS": 63, "r²SCAN": 49}, "Huang_Rhys_factor": {"HSE06": 13.0, "DD-r²SCAN": 13.0, "HISS": 14.0, "r²SCAN": 13.0}}, {"charge": 1, "net_spin_μB": 1, "structure_in_HSE06": "One Hf lies on a 4-fold site of Al, with 5 N at 2.01 to 2.90 Å. One Ti lies on a 4-fold site of Al, with 4 N at 1.94 to 2.08 Å. Those two atoms are 3.15 Å apart.", "relaxation_energy_eV": {"HSE06": 0.83, "DD-r²SCAN": 0.89, "HISS": 0.95, "r²SCAN": 0.74}, "phonon_energy_meV": {"HSE06": 52, "DD-r²SCAN": 55, "HISS": 58, "r²SCAN": 46}, "Huang_Rhys_factor": {"HSE06": 14.0, "DD-r²SCAN": 14.0, "HISS": 15.0, "r²SCAN": 14.0}}], "electron_capture": {"reaction": "Hf_Al–Ti_Al(+2) + e⁻ → Hf_Al–Ti_Al(+1)", "centre": "attractive", "energy_released_eV": {"HSE06": 2.75, "DD-r²SCAN": 3.43, "HISS": 3.63, "r²SCAN": 2.43}, "barrier_rests_on_an_extended_curve_in": "HSE06, DD-r²SCAN, HISS and r²SCAN", "Marcus's_barrier_eV": {"HSE06": 1.1, "DD-r²SCAN": 1.8, "HISS": 1.88, "r²SCAN": 0.94}, "emitted_light_eV": {"HSE06": 1.92, "DD-r²SCAN": 2.54, "HISS": 2.67, "r²SCAN": 1.69}, "its_width_at_0_K_eV": {"HSE06": 0.56, "DD-r²SCAN": 0.58, "HISS": 0.62, "r²SCAN": 0.51}, "absorbed_light_that_frees_the_carrier_eV": {"HSE06": 3.6, "DD-r²SCAN": 4.33, "HISS": 4.58, "r²SCAN": 3.19}, "doubts_on_the_cross_section": "In HSE06 the capture releases over three times its relaxation energy, where one vibration gives far too little, and other routes usually take over. An attractive centre often captures much faster through its hydrogen-like states.", "direct_multiphonon_cross_section_at_300_K_cm²": {"HSE06": 2e-23, "DD-r²SCAN": "under 1e-24", "HISS": "under 1e-24", "r²SCAN": 1.7e-22}, "in_HSE06": {"coupling_eV_per_u½Å": 0.0051, "coupling_taken_at": "Hf_Al–Ti_Al(+1)", "Sommerfeld_factor_at_300_K": 22.0, "coefficient_at_300_K_cm³_per_s": 4.2e-16, "cross_section_cm²": {"150 K": 1.5e-23, "450 K": 5.7e-23}, "its_activation_energy_near_300_K_eV": 0.04}}, "hole_capture": {"reaction": "Hf_Al–Ti_Al(+1) + h⁺ → Hf_Al–Ti_Al(+2)", "centre": "repulsive", "energy_released_eV": {"HSE06": 2.84, "DD-r²SCAN": 3.22, "HISS": 2.99, "r²SCAN": 2.48}, "Marcus's_barrier_eV": {"HSE06": 1.2, "DD-r²SCAN": 1.51, "HISS": 1.09, "r²SCAN": 0.99}, "emitted_light_eV": {"HSE06": 2.0, "DD-r²SCAN": 2.32, "HISS": 2.04, "r²SCAN": 1.72}, "its_width_at_0_K_eV": {"HSE06": 0.55, "DD-r²SCAN": 0.57, "HISS": 0.6, "r²SCAN": 0.52}, "absorbed_light_that_frees_the_carrier_eV": {"HSE06": 3.67, "DD-r²SCAN": 4.11, "HISS": 3.94, "r²SCAN": 3.21}, "doubts_on_the_cross_section": "In HSE06 the capture releases over three times its relaxation energy, where one vibration gives far too little, and other routes usually take over.", "direct_multiphonon_cross_section_at_300_K_cm²": {"HSE06": "under 1e-24", "DD-r²SCAN": "under 1e-24", "HISS": "under 1e-24", "r²SCAN": "under 1e-24"}, "in_HSE06": {"coupling_eV_per_u½Å": 0.011, "coupling_taken_at": "Hf_Al–Ti_Al(+2)", "Sommerfeld_factor_at_300_K": 0.0011}}, "agreement_between_methods": {"the_level_lies": {"in the gap's upper half": "HSE06 and r²SCAN", "in the gap's lower half": "DD-r²SCAN and HISS"}, "the_lower_barrier_on_the_curves_is": {"the hole's": "HSE06, DD-r²SCAN, HISS and r²SCAN"}, "the_electron's_capture_is": {"inverted": "HSE06, DD-r²SCAN, HISS and r²SCAN"}, "the_hole's_capture_is": {"inverted": "HSE06, DD-r²SCAN, HISS and r²SCAN"}, "range_of_λ_among_the_hybrids_as_percent_of_its_mean": 13}, "atoms_in_HSE06": {"orbital_that_takes_the_carrier": "By Löwdin's projections at x = 0.5 and one k-point, which can make like atoms differ, it has 76% on Ti1 (mostly d), and 0% on the half of the atoms that is furthest from the defect.", "bonds_and_near_distances_that_change_most_Å_from_+2_to_+1": ["N4–Ti1 1.934 → 2.077", "N3–Ti1 1.925 → 2.042", "N8–Ti1 2.890 → 2.807", "Al1–N3 1.993 → 1.930", "N2–Ti1 1.890 → 1.945", "Al2–N4 1.932 → 1.878"], "columns": "atom | place at x = 0, in Å from the defect's middle | move to x = 1, in Å | moments at x = 0 and 1, in μB | Bader charges likewise", "nearest_atoms": ["Hf1 | 0.80 0.47 1.28 | -0.02 -0.01 -0.06 | 0.00 0.04 | 2.39 2.38", "Ti1 | -0.80 -0.47 -1.28 | -0.02 -0.01 -0.04 | 0.00 0.78 | 2.12 1.85", "N1 | -2.36 0.48 -1.77 | -0.06 0.06 0.00 | 0.00 0.00 | -2.19 -2.29", "N2 | -0.76 -2.29 -1.76 | 0.02 -0.08 0.00 | 0.00 0.00 | -2.19 -2.29", "N3 | 0.83 0.48 -1.67 | 0.08 0.05 -0.02 | 0.00 0.04 | -2.21 -2.34", "N4 | -0.89 -0.52 0.66 | -0.02 -0.01 0.10 | 0.00 0.03 | -2.04 -2.13", "N6 | 0.81 2.40 0.70 | -0.01 0.02 0.00 | 0.00 0.00 | -2.26 -2.28", "N7 | 0.80 0.46 3.31 | 0.00 0.00 -0.03 | 0.00 0.00 | -2.27 -2.29", "Al1 | 0.82 0.47 -3.67 | 0.02 0.01 0.05 | 0.00 0.01 | 2.48 2.48", "Al2 | -0.79 -2.32 1.34 | -0.01 0.01 0.01 | 0.00 0.01 | 2.48 2.48"]}, "curves_in_HSE06": {"columns": "x | Q in u½Å | the cell's energy in eV above its own minimum, of Hf_Al–Ti_Al(+2) | of Hf_Al–Ti_Al(+1). Brackets mark a point that the curve leaves out, as one charge's electrons are changing their state there or before it, and a dash one that wasn't obtained.", "points": ["-1.75 | -2.39 | 2.622 | –", "-1.32 | -1.81 | 1.419 | (3.375)", "-0.89 | -1.22 | 0.618 | 2.311", "-0.45 | -0.62 | 0.153 | 1.357", "0.00 | 0.00 | 0.000 | 0.631", "0.25 | 0.34 | 0.043 | 0.350", "0.50 | 0.68 | 0.169 | 0.153", "0.75 | 1.03 | 0.371 | 0.038", "1.00 | 1.37 | 0.644 | 0.000", "1.48 | 2.02 | 1.348 | 0.133", "2.02 | 2.77 | 2.402 | 0.588", "2.59 | 3.55 | 3.771 | 1.387", "3.21 | 4.40 | 5.507 | 2.586"]}, "host_crystal": {"primitive_cell_Å": ["3.1071 0.0000 0.0000", "-1.5536 2.6908 0.0000", "0.0000 0.0000 4.9789"], "supercell_matrix": [[-4, 0, 0], [1, -2, 2], [2, 5, 0]], "nearest_image_Å": 12.4, "means_over_directions_in_r²SCAN": {"optical_permittivity": 4.24, "static_permittivity": 8.23, "mean_longitudinal_optical_phonon_meV": 113}, "masses_of_one_band_and_valley_in_HSE06": {"electron": {"density_of_states": 0.3, "harmonic_mean": 0.3}, "hole": {"density_of_states": 1.6, "harmonic_mean": 0.64}}}, "notes_on_the_results": {"notes_with_values_in_HSE06_unless_they_name_another_method": ["In the search for starts this pair at +2 lay above its separated parts at every Fermi level, so there it isn't bound, and would last only while they can't move."]}, "run_times": ["HSE06 relaxation and search for lower electronic states in our DFT code, 3 runs (160 atoms): 21 to 29 s each on one H100.", "HSE06 in our DFT code: both charges' relaxations, the points of both curves, and the searches for lower electronic states (160 atoms): 207 s on one H100.", "HSE06 relaxation of the perfect supercell, and band edges in the primitive cell, in our DFT code (160 atoms): 16 s on one H200.", "HSE06 electron–phonon couplings with the band edges in our DFT code (160 atoms): 96 s on one H100.", "DD-r²SCAN in our DFT code: both charges' relaxations, the points of both curves, and the searches for lower electronic states (160 atoms): 232 s on one H100.", "DD-r²SCAN relaxation of the perfect supercell, and band edges in the primitive cell, in our DFT code (160 atoms): 17 s on one H200.", "HISS in our DFT code: both charges' relaxations, the points of both curves, and the searches for lower electronic states (160 atoms): 220 s on one H100.", "HISS relaxation of the perfect supercell, and band edges in the primitive cell, in our DFT code (160 atoms): 34 s on one H200.", "r²SCAN in our DFT code: both charges' relaxations, the points of both curves, and the searches for lower electronic states (160 atoms): 587 s on 32 vCPUs (AMD EPYC 9755).", "r²SCAN relaxation of the perfect supercell, and band edges in the primitive cell, in our DFT code (160 atoms): 12 s on one H200."]}